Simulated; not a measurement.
{"material": "amorphous Si₇₈C₁₃N₉ at 2.483 g/cm³", "family": "covalent amorphous films", "design": {"base": "Si", "second": "C", "second_percent": 13, "third": "N", "third_percent": 9, "fourth": null, "fourth_percent": 0, "packing": 101}, "nominal_atomic_percent": {"C": 13.0, "N": 9.0, "Si": 78.0}, "method": "One cell of this glass, which learned potentials quenched from the melt and DFT then relaxed. One cell's values scatter about the glass's. Springs hindered gas molecules from forming while it was hot, and where there is Si they also hinder any O from bonding to C or H. The density is an input. So fast a quench leaves far more dangling bonds than a real film has, and the composition may really crystallise or unmix. VASP then calculated the cells in r²SCAN+rVV10 at one k-point, without spin. A learned potential proposes how the ions follow a strain or a field, and directions in which it slides are pinned. That can leave one cell's modulus a fifth too high. The moduli are Voigt's averages, an upper bound. Neighbours are counted within 0.4 Å of the sum of their covalent radii but not across four-membered rings, and their means are over the atoms other than hydrogen. The mean bond length averages each kind of bond's median, and leaves out bonds to hydrogen. The formation energy is from the elements' crystals and molecules, with no correction. The electrons' responses are plain r²SCAN's. The spectrum is of independent electrons on a finer mesh, with the empty bands raised by HSE06's shift. The index is at 633 nm, from ε∞ in a finite field, with that spectrum's dispersion.", "check_against_measurements": {"summary": "Against measurements on deposited films, at their measured densities, this method's mean error, and its root-mean-square error in a change, were: Young's modulus 15% high and 31% (9 cases, and 4 with no value); index 31% high and 76% (10 cases, and 7 with no value); dielectric constant κ 4% low and 23% (13 cases, and 1 with no value). Over amorphous materials of all sorts, they were 1% high and 2% for 50 bond lengths, and 1% high and 13% for 53 coordination numbers. The index did no better than predicting no change. No formation energy or thermal conductivity was compared.", "properties": {"Young's modulus": {"bar": "missed, with an error in a change of 31%, against a bar of 22% and 143% for predicting no change", "least_change_taken_as_resolved": "37%"}, "dielectric constant κ": {"bar": "missed, with an error in a change of 23%, against a bar of 15% and 40% for predicting no change", "least_change_taken_as_resolved": "27%"}, "mean bond length": {"bar": "missed, with an error in a change of 2.7% among films, against a bar of 2% and 22% for predicting no change", "least_change_taken_as_resolved": "4%"}, "mean coordination number": {"bar": "missed, with an error in a change of 13% (15% among films), against a bar of 10% and 69% for predicting no change", "least_change_taken_as_resolved": "17%"}}, "failed": {"refractive index": "an error in a change of 76%, against a bar of 3.5% and 18% for predicting no change"}}, "atoms_in_the_cell": {"C": 13, "N": 8, "Si": 76}, "density_g_per_cm3": 2.483, "youngs_modulus_gpa": 150.891, "mean_coordination": 3.918, "mean_bond_length_angstrom": 2.176, "formation_energy_ev_per_atom": 0.091, "pressure_gpa": -2.486, "bulk_modulus_gpa": 90.357, "shear_modulus_gpa": 61.756, "failures": [], "structure_from_the_learned_potential": {"cubic_cell_side_angstrom": 11.713, "positions_angstrom": {"C": [[3.241, 7.192, 0.869], [1.433, 0.932, 9.924], [8.463, 2.873, 1.264], [1.805, 3.907, 11.012], [10.542, 0.851, 2.354], [1.693, 9.748, 9.141], [7.288, 5.41, 10.905], [0.532, 0.501, 7.11], [3.64, 0.023, 7.685], [11.386, 3.685, 1.631], [11.671, 10.73, 0.13], [4.35, 1.708, 11.241], [1.849, 1.319, 1.306]], "N": [[5.119, 5.074, 1.211], [10.388, 11.285, 9.275], [2.874, 10.701, 11.622], [10.514, 1.715, 11.23], [2.422, 4.441, 1.913], [0.527, 3.357, 8.388], [3.335, 2.896, 8.853], [3.204, 4.492, 11.077]], "Si": [[5.571, 6.141, 5.364], [1.291, 6.499, 7.071], [5.462, 0.904, 9.92], [2.848, 8.964, 6.099], [8.934, 0.855, 5.517], [1.874, 11.556, 8.406], [8.311, 4.097, 5.831], [8.276, 6.87, 10.134], [8.613, 4.195, 11.562], [10.672, 5.206, 0.595], [2.656, 0.735, 11.389], [2.154, 4.612, 3.648], [4.921, 2.382, 5.631], [4.273, 3.375, 10.273], [1.707, 2.751, 9.484], [0.703, 5.465, 10.737], [0.615, 10.37, 3.747], [5.175, 1.781, 1.296], [8.118, 3.981, 8.111], [7.636, 0.815, 10.524], [1.973, 8.505, 4.021], [6.954, 7.66, 2.112], [9.611, 5.765, 8.49], [7.816, 3.769, 2.783], [8.343, 9.07, 11.082], [10.514, 9.183, 6.772], [6.125, 6.213, 0.4], [10.161, 9.66, 0.767], [1.428, 3.25, 1.064], [4.36, 1.768, 7.95], [10.578, 11.405, 7.542], [4.403, 4.314, 4.452], [3.436, 7.237, 7.615], [9.271, 2.406, 10.13], [1.448, 9.763, 11.051], [8.619, 6.132, 3.031], [10.87, 1.45, 4.143], [8.658, 10.735, 9.454], [11.167, 7.482, 1.357], [4.053, 10.945, 5.987], [3.247, 0.947, 4.674], [5.469, 6.163, 7.744], [11.49, 2.326, 7.223], [11.359, 0.337, 10.548], [0.048, 3.593, 3.488], [7.892, 6.257, 5.192], [9.039, 11.366, 2.171], [7.498, 1.2, 1.102], [5.518, 3.867, 2.375], [7.052, 7.756, 8.316], [4.569, 7.828, 11.305], [3.397, 0.735, 2.371], [7.241, 2.356, 4.747], [0.435, 0.008, 1.736], [8.946, 7.394, 6.975], [3.592, 8.321, 2.387], [6.185, 9.402, 0.555], [5.466, 8.033, 3.923], [10.32, 9.308, 4.467], [10.243, 2.269, 1.19], [0.138, 5.084, 8.503], [3.963, 10.386, 1.28], [3.475, 5.332, 0.872], [8.334, 10.621, 4.323], [0.994, 6.478, 4.642], [6.246, 4.572, 9.472], [4.831, 10.697, 8.783], [6.25, 9.939, 5.357], [10.616, 3.69, 5.455], [1.503, 7.517, 0.159], [0.971, 8.798, 7.633], [10.684, 7.13, 3.597], [0.987, 0.454, 5.258], [3.464, 8.846, 9.313], [6.881, 10.006, 7.753], [9.244, 1.929, 7.839]]}}, "structure_relaxed_by_dft": {"cubic_cell_side_angstrom": 11.713, "positions_angstrom": {"C": [[3.235, 7.194, 0.867], [1.404, 0.944, 9.905], [8.459, 2.874, 1.283], [1.812, 3.922, 11.0], [10.539, 0.866, 2.375], [1.668, 9.753, 9.12], [7.295, 5.451, 10.944], [0.51, 0.507, 7.082], [3.615, 0.02, 7.669], [11.402, 3.72, 1.643], [11.639, 10.746, 0.089], [4.337, 1.725, 11.236], [1.846, 1.33, 1.308]], "N": [[5.133, 5.09, 1.24], [10.318, 11.339, 9.172], [2.849, 10.708, 11.611], [10.505, 1.723, 11.251], [2.454, 4.433, 1.91], [0.502, 3.367, 8.381], [3.327, 2.905, 8.842], [3.215, 4.51, 11.064]], "Si": [[5.59, 6.137, 5.37], [1.337, 6.455, 7.072], [5.449, 0.91, 9.916], [2.865, 8.932, 6.076], [9.056, 0.628, 5.714], [1.843, 11.573, 8.382], [8.257, 4.088, 5.84], [8.27, 6.911, 10.128], [8.624, 4.255, 11.637], [10.68, 5.251, 0.6], [2.632, 0.754, 11.374], [2.223, 4.589, 3.648], [4.954, 2.341, 5.654], [4.271, 3.391, 10.26], [1.697, 2.76, 9.47], [0.704, 5.493, 10.738], [0.609, 10.347, 3.707], [5.178, 1.788, 1.29], [8.111, 4.047, 8.128], [7.62, 0.911, 10.493], [1.988, 8.493, 3.988], [7.0, 7.685, 2.137], [9.621, 5.802, 8.503], [7.833, 3.71, 2.847], [8.312, 9.111, 11.059], [10.567, 9.101, 6.753], [6.137, 6.244, 0.451], [10.141, 9.676, 0.752], [1.442, 3.254, 1.06], [4.345, 1.767, 7.945], [10.575, 11.324, 7.419], [4.456, 4.281, 4.476], [3.462, 7.244, 7.603], [9.279, 2.51, 10.212], [1.42, 9.776, 11.022], [8.656, 6.068, 2.982], [10.866, 1.439, 4.167], [8.601, 10.794, 9.438], [11.188, 7.523, 1.371], [4.029, 10.93, 5.973], [3.251, 0.94, 4.666], [5.486, 6.189, 7.758], [11.384, 2.316, 7.281], [11.322, 0.363, 10.498], [0.053, 3.688, 3.517], [7.923, 6.238, 5.137], [9.039, 11.369, 2.191], [7.496, 1.184, 1.09], [5.534, 3.858, 2.391], [7.098, 7.774, 8.273], [4.57, 7.82, 11.285], [3.397, 0.748, 2.364], [7.309, 2.218, 4.837], [0.422, 0.015, 1.707], [8.961, 7.377, 6.925], [3.607, 8.32, 2.369], [6.148, 9.402, 0.548], [5.47, 8.018, 3.93], [10.348, 9.253, 4.455], [10.249, 2.286, 1.212], [0.144, 5.097, 8.515], [3.938, 10.398, 1.278], [3.489, 5.334, 0.861], [8.366, 10.567, 4.322], [1.041, 6.463, 4.624], [6.252, 4.605, 9.493], [4.8, 10.691, 8.801], [6.235, 9.955, 5.353], [10.511, 3.511, 5.388], [1.505, 7.533, 0.142], [1.004, 8.749, 7.603], [10.718, 7.081, 3.594], [0.989, 0.434, 5.226], [3.444, 8.835, 9.316], [6.847, 10.018, 7.784], [9.153, 1.993, 8.005]]}}, "run_times": ["melt and quenches on learned NEPs in LAMMPS, and an anneal on PET-MAD-S 1.6, 6 runs (97 to 103 atoms): 2,913 to 3,531 s each on 4 vCPUs (AMD EPYC, Intel Xeon).", "r²SCAN+rVV10 relaxation in VASP, 6 runs (97 to 103 atoms): 449 to 983 s each on 16 vCPUs (AMD EPYC).", "r²SCAN response to a field in VASP, 2 runs (97 to 103 atoms): 754 to 913 s each on 16 vCPUs (Intel Xeon).", "r²SCAN+rVV10 force constants in VASP, 2 runs (97 to 103 atoms): 508 to 1,017 s each on 16 vCPUs (AMD EPYC).", "r²SCAN+rVV10 elastic constants in VASP, 6 runs (97 to 103 atoms): 752 to 1,444 s each on 16 vCPUs (AMD EPYC, Intel Xeon).", "HSE06 levels in VASP, 4 runs (97 to 103 atoms): 49 to 133 s each on 16 vCPUs (AMD EPYC).", "r²SCAN optical spectrum in VASP, 4 runs (97 to 103 atoms): 432 to 675 s each on 16 vCPUs (AMD EPYC, Intel Xeon).", "r²SCAN response to a field in VASP, with no result, 2 runs: 70 to 87 s each on 16 vCPUs (AMD EPYC, Intel Xeon)."]}